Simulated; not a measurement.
{"material": "amorphous SiO₂/largely crystalline HfO₂ with an oxide layer of 75% C and 25% La", "family": "dipole layers between amorphous silica and largely crystalline hafnia", "design": {"dopant": "La", "codopant": "C", "share": 75}, "added_cations_1e14_per_cm2": {"C": 5.44, "La": 1.81}, "method": "Learned potentials made this structure. NEP89 quenched the two films, and PET-MAD relaxed them, and then, with every mass set to 25 u, melted the middle of the stack at 5000 K, held it at 3200 K for 4.5 ps, cooled it to 1400 K in 9 ps and then to 100 K, and relaxed it. r²SCAN at 500 eV (PAW, Γ point, dipole correction) then relaxed it for up to 12 steps, towards 0.12 eV/Å. Atoms tagged 0 stayed where the potentials put them, and those tagged 2 moved as one body. The undoped stacks' and crystalline oxides' values were calculated beforehand in the DFT code, with the same PAW files. A threshold shift is the vacuum step of a blank, which is the same stack with a layer of HfO₂, less this stack's. In trials with C alone, no chain of bonds joined the silica to the hafnia in 12 of 16 cells. The shift of such a cell is that of two separate faces with the oxide between them, and not of a bonded gate stack. About half of the carbon was free CO₂.", "check_against_measurements": "This method missed its check: for six elements, differences between mean shifts were 0.32 V off, where 0.25 was allowed and predicting no change gives 0.44. That supports a large change's direction, and not its size. The other quantities are unchecked.", "limits": "There is no silicon channel, gate metal or fixed charge, and the layer was put at the interface by hand. The potentials have no explicit long-range electrostatics. PET-MAD's energies favour large dipoles more than r²SCAN's do, so it probably exaggerates differences between layers. The slab's free faces can set its gap. The melt's height is fixed by an assumed volume for each oxide, which the added thickness mostly repeats.", "note": "This is one small glass. Its step scatters from glass to glass by 0.6 to 1.2 V, depending on the layer, so only the mean of many is a prediction. A state's shares are as the DFT code divides it among the atoms, and another division would give other shares.", "zero_of_the_shifts": "The blank only adds HfO₂ to HfO₂, which should shift nothing, yet its vacuum step lies 0.26 ± 0.05 V from that of the stack with no layer, for an unknown cause. So the zero of these shifts is unsure by about that much, and those from the blank were mostly more negative than the measured ones.", "r2SCAN": {"vacuum_step_hafnia_less_silica_eV": -0.281, "slab_gap_eV": 4.149, "highest_filled_state_shares": {"O": 0.95, "Si": 0.0, "Hf": 0.02, "C": 0.02, "La": 0.01}, "lowest_empty_state_shares": {"O": 0.65, "Si": 0.31, "Hf": 0.0, "C": 0.03, "La": 0.01}, "threshold_shift_V": -1.327, "largest_force_left_eV_per_angstrom": 0.315, "dopants": {"C": {"effective_coordination_number": 2.42, "oxygen_bond_angstrom": 1.22, "share_of_its_oxygens_on_Si": 0.13, "share_of_its_oxygens_on_Hf": 0.2}, "La": {"effective_coordination_number": 5.08, "oxygen_bond_angstrom": 2.405, "share_of_its_oxygens_on_Si": 0.2, "share_of_its_oxygens_on_Hf": 0.3}}, "Si_O_Si_bridges": 46, "oxygens_on_one_Si": 4, "O_O_bonds": 0}, "structure_from_the_learned_potentials": {"cell_angstrom": [10.5, 10.5, 30.0], "elements": "O O O Si O Si O Si O O O Si Si O Si O Si O O Si O O O Si Si O O O Si Si O Si O Si O Si O Si O Si O O Si O Si O O O O Si O O O O O O O O O O Si O Si O Si O O O O O Si O Hf Hf O Hf O O O O O O Hf O Hf Hf O Hf O Hf O O O O O Hf Hf Hf O O Hf O Hf O O O O Hf Hf O O O Hf O O O Hf O O Hf O O O Hf O O O O O O Hf O Hf O O O Hf O O Hf O O Hf O O O O C O O O La O O O C O O O O O C C C C O La", "tags": "11101001101000111110100100000011100101010110010010110101001111001000111022211212212212111122111211121212112121212212112221222121211121221212122111111111111111111111111", "positions_angstrom": [[2.552, 5.909, 9.932], [3.782, 1.672, 11.643], [4.377, 0.116, 9.677], [3.048, 6.274, 8.434], [5.812, 5.753, 9.61], [3.704, 4.766, 5.969], [3.866, 1.414, 7.479], [4.149, 0.116, 11.289], [1.477, 8.769, 14.083], [5.513, 8.206, 5.354], [6.618, 5.127, 12.031], [8.765, 9.824, 6.287], [5.03, 0.634, 8.296], [2.208, 0.648, 5.53], [2.636, 8.395, 13.059], [5.614, 10.158, 11.867], [5.638, 7.215, 8.96], [8.036, 9.532, 11.247], [8.417, 1.39, 9.846], [8.962, 6.721, 6.478], [4.502, 6.645, 11.627], [8.94, 5.704, 7.758], [10.147, 10.12, 5.442], [3.058, 5.928, 11.454], [7.987, 1.631, 8.273], [7.657, 6.452, 5.507], [0.04, 3.918, 8.915], [5.44, 9.821, 7.404], [5.764, 9.775, 5.797], [8.961, 4.293, 8.554], [4.027, 7.992, 13.948], [6.574, 8.943, 11.392], [0.795, 1.612, 8.534], [3.611, 1.467, 5.879], [2.461, 5.691, 5.366], [5.78, 6.402, 12.589], [8.666, 0.412, 7.476], [0.947, 1.074, 11.734], [1.766, 6.825, 7.612], [0.823, 0.051, 8.97], [6.324, 6.992, 7.551], [7.939, 4.286, 9.858], [3.756, 3.13, 10.895], [6.371, 1.542, 8.346], [6.106, 6.777, 5.946], [9.903, 0.525, 11.898], [8.414, 3.063, 7.624], [5.112, 5.533, 5.543], [3.201, 9.468, 11.989], [1.471, 6.856, 6.004], [6.212, 8.348, 9.933], [9.969, 9.837, 9.52], [4.819, 0.511, 5.202], [3.254, 4.361, 11.883], [8.879, 8.308, 6.883], [5.328, 3.406, 10.481], [3.632, 4.993, 7.589], [3.628, 3.132, 5.556], [2.148, 6.936, 12.381], [1.625, 0.197, 10.436], [9.036, 0.089, 10.606], [6.644, 7.756, 12.506], [1.202, 9.896, 5.949], [1.726, 8.403, 5.469], [6.463, 4.582, 10.474], [1.096, 9.805, 7.553], [4.09, 7.516, 8.632], [7.354, 10.024, 5.47], [0.744, 2.565, 11.086], [2.722, 3.136, 9.62], [1.098, 2.864, 9.528], [10.402, 6.494, 5.736], [4.205, 9.33, 24.364], [9.462, 9.325, 24.376], [5.352, 0.577, 24.798], [3.216, 9.506, 20.623], [1.763, 3.982, 21.045], [0.426, 2.325, 22.979], [7.937, 7.276, 17.938], [5.677, 5.829, 22.979], [5.348, 4.08, 24.793], [9.934, 6.913, 20.572], [4.201, 5.826, 24.363], [8.208, 2.325, 22.793], [8.447, 2.391, 20.572], [1.543, 0.577, 23.261], [7.015, 4.138, 21.152], [9.056, 9.01, 17.48], [1.776, 2.217, 19.082], [8.294, 5.896, 20.716], [0.428, 9.327, 22.981], [8.203, 5.829, 22.792], [1.622, 5.713, 19.159], [9.502, 0.619, 20.863], [7.249, 7.643, 21.125], [1.538, 7.576, 23.257], [5.751, 0.601, 19.448], [3.137, 2.276, 20.643], [2.334, 7.563, 20.971], [2.912, 0.582, 24.737], [5.657, 4.004, 19.572], [0.105, 7.571, 24.791], [3.092, 5.596, 20.599], [5.347, 7.577, 24.794], [7.003, 2.365, 19.219], [6.966, 0.524, 21.126], [8.166, 0.577, 24.754], [8.226, 9.435, 20.634], [4.202, 2.326, 24.366], [7.282, 5.409, 18.93], [2.951, 5.823, 22.774], [5.755, 1.569, 14.293], [1.539, 4.075, 23.259], [2.956, 9.338, 22.776], [5.072, 0.352, 16.936], [5.683, 9.33, 22.984], [0.408, 0.562, 19.325], [7.972, 0.9, 14.362], [2.908, 4.078, 24.732], [9.46, 2.323, 24.376], [0.423, 5.824, 22.976], [9.525, 4.201, 20.526], [8.162, 7.578, 24.749], [6.793, 4.078, 23.275], [0.105, 4.074, 24.794], [9.772, 2.266, 19.015], [2.955, 2.325, 22.775], [9.854, 9.126, 19.455], [2.909, 7.579, 24.726], [0.14, 7.607, 17.499], [0.838, 7.616, 19.377], [5.162, 6.086, 14.114], [9.457, 5.823, 24.375], [1.864, 9.431, 19.137], [8.162, 4.076, 24.749], [8.212, 9.335, 22.793], [0.561, 3.848, 19.208], [0.109, 0.574, 24.796], [0.024, 4.673, 15.046], [6.797, 0.578, 23.278], [4.529, 2.323, 19.055], [5.682, 2.327, 22.985], [6.792, 7.578, 23.276], [4.31, 3.923, 21.083], [0.05, 2.589, 15.813], [10.173, 5.826, 11.013], [4.355, 0.703, 21.014], [7.371, 6.125, 17.76], [1.534, 1.006, 13.191], [2.88, 0.279, 16.206], [1.785, 0.585, 21.103], [0.411, 6.984, 15.355], [9.398, 8.868, 15.519], [3.233, 6.342, 15.25], [7.488, 9.94, 18.772], [4.085, 6.777, 14.506], [0.255, 4.332, 17.214], [4.713, 9.376, 19.377], [6.964, 5.654, 16.724], [4.518, 5.639, 19.275], [9.511, 6.584, 13.098], [6.86, 1.239, 14.321], [3.971, 0.316, 16.574], [0.101, 3.834, 16.004], [9.848, 6.197, 12.053], [10.342, 0.088, 17.386], [0.2, 0.352, 14.975]]}, "structure_after_r2SCAN": {"cell_angstrom": [10.5, 10.5, 30.0], "elements": "O O O Si O Si O Si O O O Si Si O Si O Si O O Si O O O Si Si O O O Si Si O Si O Si O Si O Si O Si O O Si O Si O O O O Si O O O O O O O O O O Si O Si O Si O O O O O Si O Hf Hf O Hf O O O O O O Hf O Hf Hf O Hf O Hf O O O O O Hf Hf Hf O O Hf O Hf O O O O Hf Hf O O O Hf O O O Hf O O Hf O O O Hf O O O O O O Hf O Hf O O O Hf O O Hf O O Hf O O O O C O O O La O O O C O O O O O C C C C O La", "tags": "11101001101000111110100100000011100101010110010010110101001111001000111022211212212212111122111211121212112121212212112221222121211121221212122111111111111111111111111", "positions_angstrom": [[2.568, 5.883, 9.925], [3.85, 1.659, 11.615], [4.398, 0.1, 9.663], [3.048, 6.274, 8.434], [5.844, 5.755, 9.598], [3.704, 4.766, 5.969], [3.866, 1.414, 7.479], [4.201, 0.103, 11.275], [1.586, 8.767, 14.017], [5.513, 8.206, 5.354], [6.669, 5.106, 12.015], [8.765, 9.824, 6.287], [5.03, 0.634, 8.296], [2.208, 0.648, 5.53], [2.719, 8.362, 13.001], [5.665, 10.163, 11.853], [5.642, 7.216, 8.964], [8.08, 9.517, 11.241], [8.425, 1.389, 9.843], [8.962, 6.721, 6.478], [4.545, 6.58, 11.621], [8.94, 5.704, 7.758], [10.147, 10.12, 5.442], [3.094, 5.885, 11.444], [7.987, 1.631, 8.273], [7.657, 6.452, 5.507], [0.04, 3.918, 8.915], [5.44, 9.821, 7.404], [5.764, 9.775, 5.797], [8.961, 4.293, 8.554], [4.101, 7.942, 13.887], [6.611, 8.939, 11.385], [0.799, 1.621, 8.504], [3.611, 1.467, 5.879], [2.461, 5.691, 5.366], [5.836, 6.373, 12.58], [8.666, 0.412, 7.476], [0.991, 1.073, 11.691], [1.766, 6.825, 7.612], [0.828, 0.063, 8.955], [6.324, 6.992, 7.551], [7.962, 4.281, 9.858], [3.784, 3.111, 10.876], [6.371, 1.542, 8.346], [6.106, 6.777, 5.946], [9.951, 0.528, 11.884], [8.414, 3.063, 7.624], [5.112, 5.533, 5.543], [3.271, 9.408, 11.903], [1.471, 6.856, 6.004], [6.229, 8.354, 9.923], [9.981, 9.849, 9.509], [4.819, 0.511, 5.202], [3.264, 4.321, 11.871], [8.879, 8.308, 6.883], [5.343, 3.414, 10.448], [3.632, 4.993, 7.589], [3.628, 3.132, 5.556], [2.187, 6.901, 12.351], [1.654, 0.202, 10.39], [9.061, 0.097, 10.609], [6.682, 7.736, 12.476], [1.202, 9.896, 5.949], [1.726, 8.403, 5.469], [6.484, 4.578, 10.466], [1.096, 9.805, 7.553], [4.09, 7.516, 8.632], [7.354, 10.024, 5.47], [0.753, 2.564, 11.055], [2.743, 3.115, 9.6], [1.114, 2.866, 9.507], [10.402, 6.494, 5.736], [4.984, 9.229, 24.194], [10.241, 9.224, 24.206], [6.131, 0.476, 24.628], [3.927, 9.411, 20.421], [2.507, 3.894, 20.862], [1.204, 2.224, 22.81], [8.642, 7.11, 17.78], [6.456, 5.728, 22.809], [6.127, 3.978, 24.623], [10.695, 6.727, 20.313], [4.98, 5.725, 24.193], [8.987, 2.224, 22.623], [9.174, 2.304, 20.396], [2.322, 0.476, 23.092], [7.762, 4.023, 20.975], [9.626, 8.927, 17.439], [2.488, 2.138, 18.912], [9.036, 5.784, 20.542], [1.207, 9.225, 22.811], [8.982, 5.727, 22.622], [2.383, 5.613, 18.949], [10.24, 0.546, 20.702], [8.014, 7.539, 20.955], [2.316, 7.474, 23.088], [6.453, 0.516, 19.3], [3.864, 2.184, 20.472], [3.07, 7.469, 20.774], [3.69, 0.48, 24.567], [6.379, 3.889, 19.404], [0.884, 7.47, 24.621], [3.832, 5.506, 20.41], [6.126, 7.476, 24.625], [7.728, 2.25, 19.036], [7.704, 0.437, 20.968], [8.945, 0.476, 24.585], [8.963, 9.356, 20.523], [4.981, 2.225, 24.196], [8.026, 5.23, 18.742], [3.73, 5.722, 22.604], [6.413, 2.403, 14.292], [2.318, 3.974, 23.089], [3.735, 9.236, 22.606], [5.861, 0.442, 16.709], [6.462, 9.229, 22.814], [1.126, 0.474, 19.176], [8.48, 1.441, 14.733], [3.687, 3.977, 24.562], [10.238, 2.221, 24.206], [1.202, 5.723, 22.806], [10.267, 4.091, 20.372], [8.941, 7.476, 24.579], [7.572, 3.976, 23.105], [0.884, 3.973, 24.624], [10.497, 2.185, 18.84], [3.734, 2.223, 22.605], [10.576, 9.01, 19.365], [3.688, 7.478, 24.557], [0.774, 7.564, 17.299], [1.572, 7.508, 19.137], [5.251, 6.06, 14.112], [10.236, 5.722, 24.205], [2.564, 9.342, 18.941], [8.94, 3.975, 24.579], [8.99, 9.233, 22.623], [1.281, 3.771, 19.039], [0.888, 0.473, 24.626], [0.118, 4.534, 14.962], [7.576, 0.477, 23.108], [5.236, 2.227, 18.884], [6.461, 2.226, 22.815], [7.571, 7.477, 23.106], [5.048, 3.828, 20.912], [0.678, 2.553, 15.822], [9.925, 6.647, 10.546], [5.091, 0.601, 20.851], [8.103, 5.946, 17.59], [1.686, 1.0, 13.084], [3.636, 0.322, 16.059], [2.529, 0.484, 20.921], [0.548, 6.849, 15.211], [9.678, 8.849, 15.476], [3.267, 6.276, 15.153], [8.164, 9.814, 18.663], [4.148, 6.736, 14.457], [0.794, 4.412, 17.074], [5.384, 9.332, 19.117], [7.728, 5.483, 16.528], [5.268, 5.537, 19.092], [9.601, 6.926, 12.823], [7.446, 1.932, 14.516], [4.739, 0.383, 16.397], [0.518, 3.795, 15.936], [9.767, 6.789, 11.678], [10.942, -0.022, 17.277], [0.515, 0.327, 14.966]]}, "run_times": ["melt and quench of 2 cells with the learned potential PET-MAD, 64 runs (167 atoms): 2,798 to 6,594 s each on 4 vCPUs (AMD EPYC, Intel Xeon).", "r²SCAN relaxation, 121 runs (167 atoms): 194 to 1,022 s each on 16 vCPUs (AMD EPYC, Intel Xeon).", "HSE06 single point, 4 runs (167 atoms): 457 to 934 s each on 16 vCPUs (AMD EPYC, Intel Xeon)."]}